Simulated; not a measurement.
{"material": "amorphous Ge₂₀As₁₇Si₁₅S₄₈", "family": "selector and phase-change alloys", "design": {"base": "S", "second": "Ge", "second_percent": 20, "third": "As", "third_percent": 17, "fourth": "Si", "fourth_percent": 15}, "nominal_atomic_percent": {"As": 17.0, "Ge": 20.0, "S": 48.0, "Si": 15.0}, "method": "One cell of this glass, which learned potentials quenched from the melt and DFT then relaxed. One cell's values scatter about the glass's. The melts were cooled under a load, which was chosen to bring six trial glasses near their measured densities. So fast a quench leaves more disorder than a real glass has, and the composition may really crystallise or unmix. VASP then calculated the cells in r²SCAN+rVV10 at one k-point, without spin. A cell counts as relaxed if no force is over 0.15 eV/Å. A learned potential proposes how the ions follow a strain or a field, and directions in which it slides are pinned. That can leave one cell's modulus a fifth too high. The moduli are Voigt's averages, an upper bound. Neighbours are counted within 0.4 Å of the sum of their covalent radii but not across four-membered rings, and their means are over the atoms. The mean bond length averages each kind of bond's median. The formation energy is from the elements' crystals and molecules, whose runs had their own cutoff and k-meshes, with no correction. The electrons' responses are plain r²SCAN's. The spectrum is of independent electrons on a finer mesh, with the empty bands raised by HSE06's shift. Tauc's line is fitted where α is 100,000 to 400,000 per cm. The index is at 1550 nm, from that spectrum alone. The index leaves out the defects' absorption, below the Tauc gap or under 0.25 eV in r²SCAN. A nearly gapless cell's index can be a fifth from the others'.", "check_against_measurements": {"summary": "Against measurements on chalcogenide films and glasses, this method's mean error, and its root-mean-square error in a change, were: density 3% low and 4% (32 cases, and 1 with no value); Young's modulus 14% low and 20% (32 cases); index 7% high and 11% (18 cases); dielectric constant κ 4% high and 24% (8 cases, and 2 with no value); Tauc gap 22% low and 29% (27 cases). Over amorphous materials of all sorts, they were 1% high and 2% for 50 bond lengths, and 1% high and 13% for 53 coordination numbers. Between like materials the Tauc gap did no better than predicting no change. There were too few cases to judge dielectric constant κ. No formation energy or thermal conductivity was compared.", "properties": {"density": {"bar": "met", "least_change_taken_as_resolved": "10%"}, "Young's modulus": {"bar": "missed, with an error in a change of 20%, against a bar of 13% and 44% for predicting no change", "least_change_taken_as_resolved": "22%"}, "refractive index": {"bar": "missed, with an error in a change of 11%, against a bar of 3.5% and 22% for predicting no change", "least_change_taken_as_resolved": "13%"}, "mean bond length": {"bar": "missed, with an error in a change of 2.7% among films, against a bar of 2% and 22% for predicting no change", "least_change_taken_as_resolved": "4%"}, "mean coordination number": {"bar": "missed, with an error in a change of 13% (15% among films), against a bar of 10% and 69% for predicting no change", "least_change_taken_as_resolved": "17%"}}, "failed": {"Tauc gap, between like materials": "an error in a change of 29%, against a bar of 9% and 24% for predicting no change"}}, "atoms_in_the_cell": {"As": 16, "Ge": 20, "S": 47, "Si": 15}, "density_g_per_cm3": 3.044, "youngs_modulus_gpa": 25.462, "mean_coordination": 2.816, "mean_bond_length_angstrom": 2.3, "formation_energy_ev_per_atom": -0.303, "refractive_index": 2.587, "tauc_gap_ev": 1.642, "bulk_modulus_gpa": 19.386, "shear_modulus_gpa": 9.937, "hse06_gap_between_levels_at_gamma_ev": 0.51, "failures": ["It gave no response to a field. Its Born charges missed their sum rule by over 0.1 e an atom, as a stalled run's can, and it is left out."], "structure_from_the_learned_potential": {"cubic_cell_side_angstrom": 13.607, "positions_angstrom": {"As": [[10.056, 9.34, 0.69], [8.52, 7.802, 13.071], [12.999, 10.395, 9.486], [8.67, 2.676, 13.324], [12.866, 5.282, 4.288], [10.084, 7.912, 9.4], [10.41, 7.059, 11.64], [11.93, 8.589, 12.857], [11.342, 2.072, 12.879], [12.188, 6.564, 2.279], [10.047, 7.755, 2.618], [9.647, 11.82, 8.288], [11.775, 10.917, 7.429], [11.052, 5.043, 0.66], [9.93, 1.204, 1.137], [8.854, 6.069, 1.228]], "Ge": [[0.444, 0.772, 3.864], [10.695, 3.213, 2.301], [12.609, 13.291, 7.046], [11.559, 10.584, 11.48], [3.126, 11.595, 11.291], [4.11, 1.96, 6.625], [1.68, 11.519, 1.414], [6.61, 9.391, 8.802], [2.473, 8.683, 12.512], [13.357, 10.659, 4.368], [1.725, 1.569, 7.722], [10.926, 0.284, 11.174], [12.64, 7.988, 8.66], [9.592, 10.169, 10.063], [12.966, 3.041, 3.275], [8.141, 10.371, 7.014], [5.033, 0.976, 1.373], [0.87, 8.216, 1.771], [5.566, 7.13, 9.117], [1.741, 11.269, 8.857]], "S": [[1.288, 8.076, 4.105], [0.497, 3.445, 1.339], [8.169, 12.221, 13.287], [1.292, 10.695, 12.499], [8.179, 2.544, 9.648], [0.952, 3.853, 11.254], [7.024, 11.732, 5.626], [4.493, 9.241, 4.979], [6.536, 1.794, 13.1], [4.058, 7.097, 7.502], [4.802, 10.606, 8.209], [9.493, 11.91, 3.038], [1.38, 12.877, 7.155], [3.95, 1.522, 4.342], [4.986, 3.099, 9.931], [7.133, 5.642, 8.538], [13.606, 6.94, 10.62], [11.42, 2.767, 6.395], [12.83, 1.001, 9.866], [7.429, 10.086, 10.752], [0.164, 4.883, 7.822], [10.362, 5.799, 6.786], [5.99, 0.832, 7.378], [1.702, 9.55, 7.267], [3.936, 4.031, 13.322], [6.798, 0.171, 2.648], [8.975, 9.114, 5.323], [4.179, 6.362, 10.796], [11.284, 4.295, 9.816], [3.211, 9.58, 1.734], [13.26, 10.279, 1.91], [4.255, 9.605, 11.469], [13.159, 0.095, 1.806], [2.638, 1.082, 9.79], [5.307, 6.739, 0.717], [11.858, 12.375, 12.665], [6.08, 3.805, 2.656], [6.862, 10.203, 2.422], [1.411, 0.896, 12.762], [9.242, 3.984, 3.884], [7.159, 5.072, 11.935], [6.336, 13.193, 10.393], [4.814, 4.107, 6.13], [3.14, 4.952, 3.127], [12.361, 12.985, 4.713], [1.959, 11.541, 4.13], [4.737, 12.654, 13.515]], "Si": [[13.348, 4.976, 9.933], [2.752, 9.577, 3.816], [13.459, 1.648, 0.401], [6.3, 1.493, 9.364], [8.106, 10.672, 4.124], [3.761, 9.164, 7.015], [6.839, 4.154, 10.002], [7.733, 12.093, 1.804], [6.468, 13.323, 12.541], [10.825, 4.468, 5.182], [4.582, 4.896, 1.572], [4.491, 3.562, 4.122], [5.167, 5.588, 12.506], [0.928, 1.708, 10.857], [11.69, 4.395, 7.746]]}}, "structure_relaxed_by_dft": {"cubic_cell_side_angstrom": 13.569, "positions_angstrom": {"As": [[10.018, 9.333, 0.661], [8.387, 7.889, 12.999], [12.92, 10.287, 9.449], [8.74, 2.763, 13.522], [12.727, 5.295, 4.339], [10.027, 7.951, 9.326], [10.211, 6.984, 11.566], [11.847, 8.403, 12.815], [11.378, 2.031, 12.818], [11.985, 6.615, 2.387], [9.83, 7.795, 2.623], [9.614, 11.93, 8.383], [11.738, 11.086, 7.495], [11.071, 5.173, 0.577], [10.057, 1.107, 1.079], [8.789, 6.08, 1.122]], "Ge": [[0.415, 0.859, 3.928], [10.621, 3.31, 2.194], [12.784, 13.328, 7.007], [11.522, 10.471, 11.53], [3.113, 11.382, 11.265], [4.181, 1.911, 6.592], [1.568, 11.479, 1.312], [6.628, 9.399, 8.79], [2.643, 8.619, 12.938], [13.2, 10.562, 4.279], [1.841, 1.526, 7.716], [10.933, 0.201, 11.153], [12.547, 7.852, 8.572], [9.561, 10.2, 10.095], [12.899, 3.105, 3.241], [8.158, 10.436, 7.023], [5.012, 1.057, 1.323], [0.544, 8.022, 1.74], [5.6, 7.136, 9.079], [1.722, 11.092, 8.828]], "S": [[1.23, 8.068, 4.032], [0.539, 3.539, 1.322], [8.145, 12.219, 13.264], [1.324, 10.558, 12.532], [8.207, 2.57, 9.696], [0.975, 3.774, 11.16], [6.991, 11.709, 5.597], [4.433, 9.285, 4.871], [6.584, 1.875, 13.049], [4.264, 7.083, 7.301], [4.768, 10.57, 8.175], [9.481, 11.95, 3.039], [1.528, 12.758, 7.177], [3.906, 1.507, 4.308], [5.005, 3.105, 9.858], [7.185, 5.643, 8.538], [13.514, 6.855, 10.536], [11.287, 2.663, 6.359], [12.866, 0.827, 9.842], [7.408, 10.109, 10.761], [0.096, 4.783, 7.748], [10.214, 5.67, 6.821], [6.12, 0.857, 7.335], [1.716, 9.367, 7.281], [3.865, 4.042, 13.261], [6.723, 0.171, 2.64], [9.1, 9.21, 5.357], [4.138, 6.368, 10.703], [11.243, 4.145, 9.806], [3.311, 9.751, 1.665], [13.112, 10.181, 1.825], [4.374, 9.568, 11.693], [13.198, 0.172, 1.832], [2.713, 0.974, 9.801], [5.231, 6.753, 0.697], [11.861, 12.286, 12.696], [6.029, 3.801, 2.593], [6.908, 10.16, 2.419], [1.434, 0.883, 12.754], [9.149, 3.977, 3.819], [7.1, 5.088, 11.936], [6.423, 13.193, 10.349], [4.845, 4.052, 6.094], [3.113, 4.959, 3.142], [12.316, 12.947, 4.749], [1.8, 11.47, 4.115], [4.676, 12.738, 13.351]], "Si": [[13.284, 4.881, 9.859], [2.685, 9.567, 3.706], [13.506, 1.72, 0.428], [6.351, 1.522, 9.326], [8.131, 10.68, 4.127], [3.791, 9.126, 6.929], [6.843, 4.174, 10.001], [7.709, 12.08, 1.813], [6.483, 13.36, 12.491], [10.695, 4.396, 5.183], [4.515, 4.904, 1.547], [4.468, 3.547, 4.087], [5.091, 5.598, 12.441], [0.985, 1.636, 10.809], [11.584, 4.272, 7.729]]}}, "run_times": ["melt and quench on a learned NEP in LAMMPS, and an anneal on PET-MAD-S 1.6, 6 runs (98 to 102 atoms): 1,114 to 1,466 s each on 4 vCPUs (AMD EPYC).", "r²SCAN+rVV10 relaxation in VASP, 6 runs (98 to 102 atoms): 384 to 1,855 s each on 16 vCPUs (AMD EPYC, Intel Xeon).", "r²SCAN response to a field in VASP, 4 runs (98 to 102 atoms): 2,203 to 6,663 s each on 16 vCPUs (AMD EPYC).", "r²SCAN+rVV10 elastic constants in VASP, 6 runs (98 to 102 atoms): 806 to 1,171 s each on 16 vCPUs (AMD EPYC).", "HSE06 levels in VASP, 4 runs (98 to 102 atoms): 146 to 251 s each on 16 vCPUs (AMD EPYC).", "r²SCAN optical spectrum in VASP, 4 runs (98 to 102 atoms): 332 to 810 s each on 16 vCPUs (AMD EPYC, Intel Xeon).", "r²SCAN+rVV10 force constants in VASP, 3 runs (98 to 102 atoms): 481 to 758 s each on 16 vCPUs (AMD EPYC, Intel Xeon)."]}